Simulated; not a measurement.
{"formula": "RbNa2LiF4", "space_group": "Cmcm", "property": "spin–orbit splittings at the band edges", "method": {"name": "r²SCAN with spin–orbit coupling", "program": "dft", "known_error": "In our tests on 11 semiconductors with no atom heavier than tellurium, r²SCAN's split-off energies were typically 5% under the measured ones (in Carrier and Wei, arXiv:cond-mat/0403409), while its gaps are usually too narrow, and its spin splittings have had only one test against measurement (Sakano et al., arXiv:1205.3005)."}, "notes": ["The bands, and so the gap, were made self-consistent with spin–orbit coupling, with no atom moved.", "The crystal has an inversion, which with time reversal keeps every level twofold, so no band's spins are split.", "The remaining notes are on the crystal's structure and ground state.", "The gap of a halide in r²SCAN is typically 25 to 35% too narrow, by our tests."], "values": {"r²SCAN_gap_without_the_coupling_eV": 7.18, "r²SCAN_gap_with_the_coupling_eV": 7.16, "valence_top_at": "Γ", "conduction_bottom_at": "Γ", "valence_spin_splitting_meV": 0, "valence_spin_splitting_coefficient_α_eV_Å": 0, "conduction_spin_splitting_meV": 0, "conduction_spin_splitting_coefficient_α_eV_Å": 0}, "structure": {"cell": {"a": 3.369, "b": 11.595, "c": 11.289}, "sites": [["Rb", "4c", 0, 0.1026, 0.25], ["Na", "8f", 0, 0.3674, 0.044], ["Li", "4c", 0, 0.8342, 0.25], ["F", "4a", 0, 0, 0], ["F", "4c", 0, 0.4089, 0.25], ["F", "8f", 0, 0.253, 0.6168]], "relaxed_in": "r²SCAN", "starting_structure": "a calculated one from the Alexandria database"}, "ground_state": {"method": "r²SCAN", "program": "dft", "energy_above_hull_meV_per_atom": 22, "magnetic_order": "none"}, "notes_on_the_results": {"notes": ["Without the coupling, neither edge is a threefold level that lies clear of the other bands, so no split-off energy is given."]}, "run_times": {"this_property": ["r²SCAN+SOC single point with band energies (16 atoms, 48 k-points, with a search for the band edges over many further k-points): 6 s on 16 vCPUs (AMD EPYC)."]}}